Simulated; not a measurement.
{"step": "Zn(C2H5)* + RhF6* → Zn(C2H5)F* + RhF5*", "face": "Rh(111)", "about": "Part of a network of reactions for the thermal atomic layer deposition of Rh on itself. The slab was cut from the crystal at rev-vdW-DF2's lattice (a = 3.811 Å), and is 6.6 Å thick, with its lowest 50% of atoms held. In rev-vdW-DF2's tests of this slab with Cl, CO and an adatom, a finer k-mesh than the energies' moved an energy of adsorption by up to 0.01 eV (0.6%), a wider cell (where the site was the same) by 0.04 eV (2.1%), and more held layers by 0.06 eV (3.0%), where the percentages are of those energies' mean size. The clean slab has no moment in rev-vdW-DF2, but r²SCAN+rVV10 has a magnetic state that is 3 meV an atom lower, which isn't used.", "method": "Plane-wave PAW DFT in our DFT code. rev-vdW-DF2 made the structures and vibrations, from starts that learned potentials proposed, and r²SCAN+rVV10, optB88-vdW and RPBE are single points on those structures. optB88-vdW is close kin to rev-vdW-DF2, so their agreement shows little, and RPBE has no dispersion, so it binds large fragments too weakly. A star marks what is adsorbed. Each fragment is alone in its cell on a clean face, where a film that grows is crowded and rough. Energies are electronic, with no zero-point energy unless they say so. The slab is Rh100, with its lowest 50 atoms held, in a cell of 1.57 nm² by 25 Å, with a dipole correction. Its k-mesh is 2×2 shifted for structures and 3×3 for energies, which are extrapolated from a Gaussian smearing of 0.2 eV. Each energy had a search for lower electronic states. rev-vdW-DF2's also tested for a magnet, and the other methods have spin only where it found one. Wavenumbers are with the slab held still, so by the reduced mass the stretch of a bond to one of its atoms is too low, by up to about half where that atom is much the lighter. Reactants and products are each at their lowest found, and apart, from runs that aren't among those timed here. For a metal complex that any cycle doses, a whole silane, H2, O2, O3 and N2O, that is only among the forms in which it lands from the gas. Atoms count as bonded within 1.22 times the sum of their covalent radii plus 0.1 Å, and hollows of different stacking aren't told apart.", "search": "The learned potential PET-MAD began 36 scans and 80 guesses with the bonds half made, and refined the lowest. Another learned potential climbed from 32 copies of the lowest tops. DFT tried 1 of the lowest paths, and a lower one may exist. Moves between sites and conformers are taken to be faster than the step. One calculator jumped between all these structures, which is the likely cause of any warning on its trajectory's energy.", "known_errors": ["Against 15 barriers of small molecules on Ru, Rh, Ir and NiAl, derived from measurements (three are those of functionals that match molecular beams, one of them RPBE), the mean absolute error was 0.41 eV (46% of the mean size) in rev-vdW-DF2, 0.50 (55%) in r²SCAN+rVV10, 0.35 (39%) in optB88-vdW and 0.16 (18%) in RPBE. On average rev-vdW-DF2 put the 7 from the gas 0.56 eV (77%) too low, the 5 splittings on the surface 0.29 eV (31%) too low and the 3 recombinations 0.28 eV (22%) too high. In rev-vdW-DF2, 29 differences between them of over 0.2 eV (0.87 on average) were 58% off, and 86% had the right sign. So rev-vdW-DF2 missed our pass mark (0.2 eV and 25%, with differences under 50% off and 85% right in sign). RPBE met it. Trends between faces are barely tested. No measured case had a halogen, a precursor or a large ligand, or was on Mo or a silicide.", "In all 26 whole reactions that were checked against tabulated enthalpies (of metal halides, carbonyls and RuO₄), all four methods put the way from the gaseous precursor to the film too far uphill, by a mean 1.6 to 1.9 eV a molecule (47% to 57% of the mean size). Their spread doesn't show this error, and how it's shared among the steps is unknown.", "A random 162 steps were searched again on PET-MAD alone, about three times as hard and from another seed. In rev-vdW-DF2 its top was over 0.1 eV lower (about 14% of a typical barrier) in 24, and that much higher in 11. Only 10 of the lower ones were converged saddles that lead to the products, and those were at most 0.5 eV lower.", "As a test of the program alone, VASP made r²SCAN+rVV10 single points on the same structures for 1099 steps of smaller fragments without spin. Its barriers differed from our DFT code's by a mean 0.004 eV (0.6% of their mean size), and by at most 0.03."], "outcome": "The top is a saddle that was converged on DFT's forces, with a negative curvature along its mode. DFT relaxations from its two sides gave the structures before and after it. Those could stop at 0.05 eV/Å, so either may be a shelf and no true minimum. It's the highest point of a path of several stages, not all of which DFT followed.", "top_above_the_reactants_eV": {"rev-vdW-DF2": -0.32, "r²SCAN+rVV10": -0.7, "optB88-vdW": -0.4, "RPBE": 0.22, "range": "0.92 eV, 224% of their mean size (0.38 eV without RPBE)"}, "reaction_energy_eV": {"rev-vdW-DF2": -1.36, "r²SCAN+rVV10": -1.8, "optB88-vdW": -1.34, "RPBE": -0.7, "range": "1.10 eV, 85% of their mean size (0.46 eV without RPBE)", "signs": "agree"}, "rates": {"about": "By transition-state theory, at kT/h over the highest in free energy of the top and the two sides, with no tunnelling, diffusion or count of equivalent paths. Where two fragments meet, a constant is per site, and is to be multiplied by both coverages. The adsorbate's atoms vibrate harmonically on a rigid slab, with imaginary modes and those under 50 cm⁻¹ raised to that, which understates the entropy of what is loosely bound.", "°C": [200, 300, 400], "forward": {"rev-vdW-DF2_zero_point_change_to_the_top_eV": -0.04, "rev-vdW-DF2_prefactor_over_the_top_at_300_°C_per_s": "4.2e+11", "log10_rate_constant_per_s": {"rev-vdW-DF2": [13.0, 13.1, 13.1], "r²SCAN+rVV10": [13.0, 13.1, 13.1], "optB88-vdW": [13.0, 13.1, 13.1], "RPBE": [9.8, 10.1, 10.3], "range": [3.2, 3.0, 2.8], "range_without_RPBE": [0.0, 0.0, 0.0]}}, "backward": {"rev-vdW-DF2_zero_point_change_to_the_top_eV": -0.01, "rev-vdW-DF2_prefactor_over_the_top_at_300_°C_per_s": "1.1e+12", "log10_rate_constant_per_s": {"rev-vdW-DF2": [-1.4, 1.3, 3.1], "r²SCAN+rVV10": [-6.1, -2.6, -0.2], "optB88-vdW": [-1.2, 1.4, 3.3], "RPBE": [2.4, 4.1, 5.3], "range": [8.5, 6.7, 5.5], "range_without_RPBE": [4.9, 4.0, 3.5]}}}, "in_rev-vdW-DF2": {"apart": {"Zn(C2H5)*": "Zn to 3 Rh", "RhF6*": "F to 1 Rh (×3)", "RhF5*": "Rh to 2 Rh; F to 1 Rh (×4)", "Zn(C2H5)F*": "Zn to 3 Rh; F to 1 Rh"}, "along_the_path": {"before": {"eV_against_the_top_on_the_structures_mesh": -0.34, "parting_Rh9–F13_Å": 2.04, "forming_Zn1–F13_Å": 2.29, "bonded": "Zn to 2 Rh; F to 1 Rh (×3)"}, "top": {"eV_against_the_top_on_the_structures_mesh": 0.0, "parting_Rh9–F13_Å": 2.47, "forming_Zn1–F13_Å": 2.01, "bonded": "Zn to 1 Rh; Rh to 1 Rh; F to 1 Rh (×3)"}, "after": {"eV_against_the_top_on_the_structures_mesh": -1.34, "parting_Rh9–F13_Å": 3.82, "forming_Zn1–F13_Å": 1.93, "bonded": "Zn to 2 Rh; Rh to 2 Rh; F to 1 Rh (×4)"}}, "at_the_top": {"bonds_to_the_slab_Å": {"Zn1–Rh(s)": [2.62], "Rh9–Rh(s)": [3.02], "F11–Rh(s)": [2.06], "F12–Rh(s)": [2.07], "F13–Rh(s)": [2.26]}, "own_bonds_Å": {"Zn1–C2": 1.99, "C2–C5": 1.5, "Rh9–F10": 1.88, "Rh9–F11": 2.09, "Rh9–F12": 2.0, "Zn1–F13": 2.01, "Zn1–F14": 2.0, "Rh9–F14": 1.98, "Rh9–F15": 1.87}, "bader_charge_e": -1.07, "bader_charges_e": {"Zn1": 0.93, "C2": -0.22, "C5": 0.03, "Rh9": 1.56, "F10": -0.52, "F11": -0.6, "F12": -0.57, "F13": -0.67, "F14": -0.62, "F15": -0.47}, "work_function_eV": {"clean": 5.42, "with_it": 6.23}, "d_band_centre_of_the_bonded_atoms_when_clean_eV": -1.77, "largest_move_of_a_slab_atom_Å": 0.04, "wavenumbers_cm-1": "99i 25 38 43 60 71 81 83 93 105 120 135 160 186 198 203 223 238 279 290 302 322 363 369 416 450 455 484 596 602 609 860 916 1025 1055 1191 1289 1357 1394 1415 2572 2918 2940 2993 3014", "structure_Å": "Zn1 0.00 0.00 2.57; C2 1.69 -0.42 3.53; H3 1.42 0.05 4.49; H4 1.65 -1.51 3.65; C5 3.02 0.07 3.02; H6 3.28 -0.44 2.04; H7 3.07 1.16 2.87; H8 3.86 -0.22 3.68; Rh9 -3.17 -0.30 2.88; F10 -3.33 1.31 3.82; F11 -3.13 -2.21 2.03; F12 -4.96 0.09 2.06; F13 -1.46 1.29 2.06; F14 -1.44 -0.77 3.72; F15 -4.16 -1.32 4.08; Rh(s) 0.52 -0.23 0.01; Rh(s) -2.21 -0.23 0.01; Rh(s) -3.54 -2.55 0.04; Rh(s) -4.93 -0.20 0.02; Rh(s) -0.86 2.10 0.04"}}, "notes": ["RhF6* is taken as it lands from the gas, with no full bond from its Rh to the slab. A form with one may be much lower, and may be the one in which it lands on another face.", "Whatever has over nine atoms other than H is in a wider cell than the rest. Each energy is taken against its own cell's clean slab.", "In rev-vdW-DF2, r²SCAN+rVV10, optB88-vdW the top lies below the reactants or the products, so the barrier is only the rise to the higher of those."], "notes_on_the_results": {"doubts": ["RhF6* has a moment, but r²SCAN+rVV10 would make the whole slab a magnet. So that method ran without spin, and its energy includes rev-vdW-DF2's change with spin, of -0.07 eV.", "The minimum just after the top lies 0.30 eV below the products apart, so the way back from there is that much higher."]}, "run_times": ["a search for a fragment's poses with the learned potential PET-MAD (108 atoms): 421 s on 16 vCPUs (AMD EPYC).", "a search for a step's saddles with the learned potential PET-MAD (115 atoms): 7,213 s on 16 vCPUs (Intel Xeon).", "rev-vdW-DF2 search for a saddle and its ends in our DFT code, with the learned potential PET-MAD choosing the steps (115 atoms): 15,598 s on 16 vCPUs (AMD EPYC).", "rev-vdW-DF2 relaxation of a slab in our DFT code (100 atoms): 59 s on 16 vCPUs (AMD EPYC).", "rev-vdW-DF2 single point on a slab in our DFT code, with a search for lower electronic states, 2 runs (100 atoms): 37 to 712 s each on 16 vCPUs (AMD EPYC).", "r²SCAN+rVV10 single point on a slab in our DFT code, with a search for lower electronic states, 2 runs (100 to 115 atoms): 352 to 1,357 s each on 16 vCPUs (AMD EPYC).", "optB88-vdW single point on a slab in our DFT code, with a search for lower electronic states, 2 runs (100 to 115 atoms): 75 to 220 s each on 16 vCPUs (AMD EPYC, Intel Xeon).", "RPBE single point on a slab in our DFT code, with a search for lower electronic states, 2 runs (100 to 115 atoms): 57 to 142 s each on 16 vCPUs (AMD EPYC).", "searches for saddles and their ends with a learned potential, and not DFT (115 atoms): 24 s on one shared H100.", "rev-vdW-DF2 single point on a slab in our DFT code, with a search for lower electronic states (115 atoms): 1,321 s on 32 vCPUs (AMD EPYC).", "a run of our DFT code that needed more memory, 3 runs (115 atoms): 602 to 4,541 s each on 16 vCPUs (AMD EPYC, Intel Xeon).", "rev-vdW-DF2 force constants of an adsorbate by finite differences in our DFT code, 3 runs (115 atoms): 979 to 2,612 s each on 32 vCPUs (AMD EPYC, Intel Xeon)."]}